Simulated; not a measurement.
{"material": "amorphous SiO₂/largely crystalline HfO₂ with an oxide layer of 75% La and 25% Hg", "family": "dipole layers between amorphous silica and largely crystalline hafnia", "design": {"dopant": "La", "codopant": "Hg", "share": 25}, "added_cations_1e14_per_cm2": {"Hg": 1.81, "La": 5.44}, "method": "Learned potentials made this structure. NEP89 quenched the two films, and PET-MAD relaxed them, and then, with every mass set to 25 u, melted the middle of the stack at 5000 K, held it at 3200 K for 4.5 ps, cooled it to 1400 K in 9 ps and then to 100 K, and relaxed it. r²SCAN at 500 eV (PAW, Γ point, dipole correction) then relaxed it for up to 12 steps, towards 0.12 eV/Å. Atoms tagged 0 stayed where the potentials put them, and those tagged 2 moved as one body. The undoped stacks' and crystalline oxides' values were calculated beforehand in the DFT code, with the same PAW files. A threshold shift is the vacuum step of a blank, which is the same stack with a layer of HfO₂, less this stack's.", "check_against_measurements": "This method missed its check: for six elements, differences between mean shifts were 0.32 V off, where 0.25 was allowed and predicting no change gives 0.44. That supports a large change's direction, and not its size. The other quantities are unchecked. No measured shift was compared for Hg.", "limits": "There is no silicon channel, gate metal or fixed charge, and the layer was put at the interface by hand. The potentials have no explicit long-range electrostatics. PET-MAD's energies favour large dipoles more than r²SCAN's do, so it probably exaggerates differences between layers. The slab's free faces can set its gap. The melt's height is fixed by an assumed volume for each oxide, which the added thickness mostly repeats.", "note": "This is one small glass. Its step scatters from glass to glass by 0.6 to 1.2 V, depending on the layer, so only the mean of many is a prediction. A state's shares are as the DFT code divides it among the atoms, and another division would give other shares.", "zero_of_the_shifts": "The blank only adds HfO₂ to HfO₂, which should shift nothing, yet its vacuum step lies 0.26 ± 0.05 V from that of the stack with no layer, for an unknown cause. So the zero of these shifts is unsure by about that much, and those from the blank were mostly more negative than the measured ones.", "threshold_shift_of_all_cells_V": {"mean": -0.756, "standard_error": 0.068, "cells": 102, "mean_from_the_stack_with_no_layer": -0.483}, "r2SCAN": {"vacuum_step_hafnia_less_silica_eV": -1.83, "slab_gap_eV": 2.606, "highest_filled_state_shares": {"Si": 0.03, "O": 0.94, "Hf": 0.0, "La": 0.03, "Hg": 0.0}, "lowest_empty_state_shares": {"Si": 0.05, "O": 0.47, "Hf": 0.0, "La": 0.02, "Hg": 0.46}, "threshold_shift_V": 0.136, "largest_force_left_eV_per_angstrom": 0.063, "dopants": {"Hg": {"effective_coordination_number": 2.43, "oxygen_bond_angstrom": 2.081, "share_of_its_oxygens_on_Si": 0.6, "share_of_its_oxygens_on_Hf": 0.2}, "La": {"effective_coordination_number": 5.42, "oxygen_bond_angstrom": 2.441, "share_of_its_oxygens_on_Si": 0.69, "share_of_its_oxygens_on_Hf": 0.42}}, "Si_O_Si_bridges": 40, "oxygens_on_one_Si": 17, "O_O_bonds": 0}, "structure_from_the_learned_potentials": {"cell_angstrom": [10.5, 10.5, 30.0], "elements": "Si O O O O O Si O O O O O Si Si O Si O O O Si O O O Si O Si Si Si O O Si Si O Si Si Si O O O Si Si O Si O O Si O O O O O Si O Si O O O O Si O Si O Si O O O O O O O O O O O O O O O Hf Hf O O O O O Hf Hf Hf Hf O O O O O O O Hf O Hf Hf O Hf O Hf Hf O O O O O Hf O O O O O O Hf O O O Hf O O Hf Hf O Hf O O Hf O Hf Hf O Hf O O O O O O Hf Hf O La O La O O O O La O Hg La O Hg O O O La La", "tags": "1101111100111111100001001000011101100010000010000010101010100010111001111112221212212121112122112122222122211121121221121211111222122122111222111111111111111111111", "positions_angstrom": [[10.282, 1.998, 12.074], [6.092, 9.004, 13.302], [5.498, 1.942, 8.047], [4.903, 1.331, 12.472], [9.232, 5.754, 16.321], [6.416, 6.235, 11.35], [2.576, 6.441, 9.873], [9.034, 9.006, 17.186], [8.62, 5.064, 6.947], [3.021, 6.167, 8.253], [0.625, 0.189, 15.377], [0.235, 3.553, 12.195], [4.263, 2.498, 11.525], [8.642, 6.182, 14.811], [4.444, 5.895, 12.874], [3.272, 5.677, 14.006], [4.012, 5.615, 10.302], [2.45, 4.68, 6.044], [6.457, 4.384, 8.276], [3.416, 8.642, 6.508], [3.221, 0.674, 7.687], [8.172, 6.076, 9.475], [1.993, 8.897, 7.304], [6.089, 3.212, 7.224], [3.843, 4.859, 15.237], [8.752, 9.887, 7.569], [2.376, 6.126, 6.738], [6.188, 8.374, 8.059], [5.011, 3.895, 6.221], [3.935, 1.656, 10.163], [5.068, 5.368, 11.451], [1.395, 0.009, 13.941], [9.232, 0.253, 6.269], [6.616, 8.662, 14.779], [8.158, 10.279, 16.724], [0.744, 7.982, 7.83], [3.233, 3.182, 8.039], [9.786, 8.64, 7.741], [1.048, 7.436, 9.349], [7.53, 5.58, 8.063], [8.826, 3.444, 6.848], [0.48, 1.343, 7.887], [0.002, 1.269, 6.327], [3.533, 9.895, 5.478], [7.017, 10.41, 17.91], [3.462, 3.5, 6.44], [7.404, 2.807, 6.377], [4.726, 8.61, 7.441], [8.807, 0.345, 8.888], [3.287, 2.171, 5.533], [2.945, 7.202, 14.499], [3.953, 1.818, 8.588], [9.908, 6.859, 14.057], [2.821, 0.724, 6.08], [5.336, 3.733, 11.475], [9.991, 2.781, 5.92], [1.045, 9.021, 13.371], [9.069, 2.975, 8.39], [7.416, 7.174, 10.469], [6.768, 6.92, 7.641], [9.789, 1.638, 8.947], [0.836, 6.633, 6.9], [1.67, 4.269, 11.934], [7.237, 9.408, 7.395], [3.006, 10.49, 14.14], [10.242, 1.71, 10.488], [7.491, 7.32, 14.994], [3.229, 7.18, 5.827], [1.272, 0.677, 5.566], [5.327, 8.559, 15.774], [1.52, 5.284, 10.665], [2.733, 7.632, 11.06], [0.182, 3.272, 16.03], [1.161, 8.573, 20.182], [6.252, 1.971, 19.734], [10.148, 5.409, 24.473], [2.091, 5.415, 24.512], [7.659, 3.667, 22.704], [0.878, 1.494, 17.015], [0.943, 0.159, 24.093], [1.504, 6.057, 16.859], [10.186, 3.658, 22.516], [2.092, 8.908, 24.513], [8.106, 3.868, 18.218], [4.893, 5.421, 24.454], [0.201, 10.438, 20.405], [3.524, 8.913, 22.978], [0.154, 3.351, 20.464], [5.115, 7.25, 20.364], [3.813, 9.045, 20.843], [4.894, 1.92, 24.456], [0.678, 5.211, 19.536], [10.185, 7.161, 22.516], [4.934, 7.165, 22.496], [1.171, 0.092, 18.567], [9.02, 0.171, 19.411], [8.776, 5.416, 23.0], [6.236, 5.275, 20.52], [8.776, 1.916, 23.0], [0.944, 7.161, 24.095], [7.662, 7.168, 22.705], [6.184, 0.169, 24.088], [4.893, 8.918, 24.452], [7.974, 8.804, 19.12], [0.945, 3.66, 24.095], [2.405, 0.161, 22.695], [4.933, 3.664, 22.5], [9.138, 8.692, 20.852], [1.068, 1.697, 20.821], [3.722, 5.426, 20.895], [6.186, 3.668, 24.088], [8.915, 1.235, 16.883], [6.611, 7.147, 18.811], [7.333, 5.418, 24.517], [3.91, 1.982, 20.856], [2.408, 3.664, 22.698], [10.149, 8.917, 24.472], [2.722, 9.141, 18.892], [4.54, 4.417, 18.394], [2.095, 1.91, 24.512], [2.63, 8.743, 16.949], [6.186, 7.168, 24.085], [8.996, 5.403, 20.903], [0.135, 2.847, 18.498], [7.76, 5.514, 19.297], [0.155, 4.774, 17.38], [2.737, 1.739, 16.718], [3.525, 1.913, 22.981], [7.336, 1.92, 24.522], [7.658, 0.17, 22.706], [4.756, 3.824, 20.327], [7.333, 8.92, 24.518], [3.524, 5.416, 22.98], [5.092, 0.318, 20.358], [2.405, 7.164, 22.693], [8.776, 8.919, 22.999], [9.178, 7.011, 18.896], [3.768, 7.363, 18.944], [6.343, 9.126, 20.351], [4.932, 0.166, 22.499], [10.153, 1.91, 24.469], [10.184, 0.157, 22.513], [10.452, 6.938, 20.43], [8.052, 1.889, 18.898], [4.171, 10.5, 18.63], [3.989, 6.651, 16.772], [8.89, 2.385, 20.682], [3.871, 8.653, 12.789], [2.833, 3.14, 11.924], [6.205, 2.067, 15.642], [1.911, 5.191, 13.242], [0.875, 1.092, 12.83], [4.396, 0.287, 16.163], [8.577, 7.879, 11.295], [5.259, 3.32, 16.884], [0.205, 7.418, 11.816], [8.036, 4.847, 14.172], [6.897, 1.362, 12.552], [7.515, 10.011, 15.248], [6.418, 8.288, 9.69], [8.86, 1.788, 12.872], [8.471, 2.923, 15.142], [0.65, 8.004, 15.784]]}, "structure_after_r2SCAN": {"cell_angstrom": [10.5, 10.5, 30.0], "elements": "Si O O O O O Si O O O O O Si Si O Si O O O Si O O O Si O Si Si Si O O Si Si O Si Si Si O O O Si Si O Si O O Si O O O O O Si O Si O O O O Si O Si O Si O O O O O O O O O O O O O O O Hf Hf O O O O O Hf Hf Hf Hf O O O O O O O Hf O Hf Hf O Hf O Hf Hf O O O O O Hf O O O O O O Hf O O O Hf O O Hf Hf O Hf O O Hf O Hf Hf O Hf O O O O O O Hf Hf O La O La O O O O La O Hg La O Hg O O O La La", "tags": "1101111100111111100001001000011101100010000010000010101010100010111001111112221212212121112122112122222122211121121221121211111222122122111222111111111111111111111", "positions_angstrom": [[10.276, 2.12, 11.987], [6.28, 9.352, 13.013], [5.498, 1.942, 8.047], [4.84, 1.412, 12.531], [9.237, 6.316, 16.317], [6.469, 6.264, 11.386], [2.613, 6.515, 9.87], [9.066, 9.47, 16.996], [8.62, 5.064, 6.947], [3.021, 6.167, 8.253], [0.591, 0.482, 15.291], [0.198, 3.683, 12.12], [4.262, 2.552, 11.533], [8.592, 6.524, 14.801], [4.454, 5.956, 12.857], [3.249, 5.813, 13.955], [4.076, 5.748, 10.285], [2.45, 4.68, 6.044], [6.457, 4.384, 8.276], [3.416, 8.642, 6.508], [3.221, 0.674, 7.687], [8.172, 6.076, 9.473], [1.993, 8.897, 7.304], [6.089, 3.212, 7.224], [3.799, 5.079, 15.249], [8.752, 9.887, 7.569], [2.376, 6.126, 6.738], [6.188, 8.374, 8.059], [5.011, 3.895, 6.221], [3.961, 1.687, 10.169], [5.097, 5.427, 11.447], [1.357, 0.194, 13.872], [9.232, 0.253, 6.269], [6.635, 9.045, 14.562], [8.127, 10.708, 16.57], [0.744, 7.982, 7.83], [3.233, 3.182, 8.039], [9.786, 8.64, 7.741], [1.077, 7.479, 9.349], [7.53, 5.58, 8.063], [8.826, 3.444, 6.848], [0.48, 1.343, 7.887], [0.002, 1.269, 6.327], [3.533, 9.895, 5.478], [7.032, 10.786, 17.775], [3.462, 3.5, 6.44], [7.404, 2.807, 6.377], [4.726, 8.61, 7.441], [8.807, 0.345, 8.888], [3.287, 2.171, 5.533], [2.901, 7.36, 14.356], [3.953, 1.818, 8.588], [9.872, 7.021, 13.948], [2.821, 0.724, 6.08], [5.329, 3.791, 11.461], [9.991, 2.781, 5.92], [0.945, 9.211, 13.36], [9.069, 2.975, 8.39], [7.435, 7.192, 10.456], [6.768, 6.92, 7.641], [9.789, 1.638, 8.947], [0.836, 6.633, 6.9], [1.674, 4.35, 11.909], [7.237, 9.408, 7.395], [2.962, 10.647, 14.047], [10.331, 1.742, 10.435], [7.522, 7.752, 14.895], [3.229, 7.18, 5.827], [1.272, 0.677, 5.566], [5.208, 8.927, 15.331], [1.569, 5.372, 10.651], [2.766, 7.733, 11.056], [0.088, 3.642, 15.846], [1.309, 9.059, 20.029], [6.431, 2.468, 19.557], [10.333, 5.918, 24.3], [2.276, 5.924, 24.339], [7.844, 4.176, 22.531], [0.888, 1.876, 16.815], [1.128, 0.668, 23.92], [1.476, 6.362, 16.738], [10.37, 4.167, 22.342], [2.277, 9.417, 24.339], [8.372, 4.403, 18.112], [5.077, 5.93, 24.281], [0.324, 10.916, 20.226], [3.708, 9.422, 22.804], [0.353, 3.795, 20.316], [5.274, 7.755, 20.191], [3.961, 9.56, 20.663], [5.079, 2.429, 24.282], [0.806, 5.644, 19.408], [10.37, 7.67, 22.343], [5.119, 7.674, 22.322], [1.271, 0.553, 18.394], [9.146, 0.667, 19.208], [8.961, 5.925, 22.827], [6.415, 5.762, 20.344], [8.96, 2.426, 22.827], [1.128, 7.67, 23.921], [7.846, 7.677, 22.531], [6.369, 0.678, 23.914], [5.078, 9.427, 24.278], [8.1, 9.308, 18.988], [1.129, 4.169, 23.922], [2.59, 0.67, 22.521], [5.118, 4.173, 22.326], [9.312, 9.227, 20.703], [1.27, 2.153, 20.639], [3.898, 5.92, 20.717], [6.37, 4.176, 23.914], [8.868, 1.675, 16.7], [6.765, 7.667, 18.679], [7.518, 5.927, 24.344], [4.093, 2.485, 20.678], [2.592, 4.173, 22.524], [10.333, 9.426, 24.299], [2.833, 9.611, 18.711], [4.727, 4.904, 18.214], [2.279, 2.419, 24.339], [2.58, 9.062, 16.833], [6.37, 7.677, 23.911], [9.13, 5.95, 20.745], [0.186, 3.214, 18.353], [7.932, 6.057, 19.131], [0.09, 5.082, 17.219], [2.715, 2.142, 16.437], [3.709, 2.422, 22.807], [7.52, 2.429, 24.349], [7.842, 0.679, 22.532], [4.946, 4.32, 20.157], [7.517, 9.429, 24.345], [3.708, 5.925, 22.807], [5.222, 0.807, 20.143], [2.589, 7.672, 22.52], [8.96, 9.428, 22.825], [9.353, 7.56, 18.756], [3.933, 7.861, 18.782], [6.49, 9.633, 20.228], [5.117, 0.676, 22.326], [10.337, 2.419, 24.295], [10.368, 0.666, 22.34], [10.625, 7.41, 20.264], [8.241, 2.414, 18.756], [4.259, 10.986, 18.418], [3.878, 6.976, 16.657], [9.079, 2.842, 20.56], [3.894, 8.814, 12.766], [2.818, 3.213, 11.877], [6.191, 2.418, 15.463], [1.9, 5.252, 13.232], [0.885, 1.27, 12.763], [4.411, 0.732, 15.907], [8.6, 7.944, 11.233], [5.376, 3.741, 16.718], [0.229, 7.542, 11.781], [7.867, 5.183, 14.337], [6.894, 1.044, 12.405], [7.446, 10.42, 15.105], [6.41, 8.285, 9.685], [8.812, 1.909, 12.668], [8.399, 3.115, 14.775], [0.527, 8.293, 15.744]]}, "run_times": ["melt and quench of 2 cells with the learned potential PET-MAD, 64 runs (163 atoms): 2,840 to 6,545 s each on 4 vCPUs (AMD EPYC, Intel Xeon).", "r²SCAN relaxation, 112 runs (163 atoms): 130 to 1,193 s each on 16 vCPUs (AMD EPYC, Intel Xeon).", "HSE06 single point, 4 runs (163 atoms): 837 to 1,008 s each on 16 vCPUs (Intel Xeon)."]}